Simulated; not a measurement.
{"formula": "ScNiPb", "space_group": "P-62m", "property": "Bader charges", "method": {"name": "r²SCAN, with Bader's analysis of the density", "program": "our DFT code", "known_error": "In our tests on over 100 crystals, our DFT code's and VASP's mean charges of an element differed by 0.01 e in the median, and by about 0.3 e at most, in perchlorates, where our DFT code's match a calculation with all the electrons."}, "notes": ["Sites are numbered by element in the order of the structure's list, and are given only where an element's atoms differ by 0.05 e or more.", "A Bader charge is not an oxidation state: in a salt it's usually smaller, and in an alloy it also counts how the atoms share the space.", "Our own script averages the atoms' charges, and gives any maximum of the density on a bond between two like atoms of a non-metal or metalloid to those atoms.", "Electrons between the atoms, as in an electride, count as an atom's unless the density has a maximum there.", "The values leave out spin–orbit coupling."], "structure": {"cell": {"a": 7.336, "c": 3.566}, "sites": [["Sc", "3f", 0.3928, 0, 0], ["Ni", "1a", 0, 0, 0], ["Ni", "2d", "1/3", "2/3", 0.5], ["Pb", "3g", 0.7252, 0, 0.5]], "relaxed_in": "r²SCAN", "starting_structure": "a calculated one from the Open Quantum Materials Database"}, "values": {"mean_charges_e": {"Sc": 1.52, "Ni": -0.91, "Pb": -0.61}, "charges_of_unlike_sites_e": {"Ni1": -0.6, "Ni2": -1.06}, "mean_basin_volumes_Å3": {"Sc": 11.8, "Ni": 18.3, "Pb": 25.4}}, "ground_state": {"method": "r²SCAN", "program": "our DFT code", "energy_above_hull_meV_per_atom": 23, "magnetic_order": "none"}, "run_times": {"this_property": ["Our DFT code, r²SCAN single point with Bader charges (9 atoms, 686 k-points): 28 s on 4 vCPUs (Intel Xeon)."]}}